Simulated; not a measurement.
{"formula": "CrFe2Rh3", "space_group": "Cmmm", "property": "orbital make-up of the electronic states", "method": {"name": "r²SCAN, with Löwdin's projections of the states", "program": "our DFT code", "known_error": "In our tests on 61 crystals, our DFT code and VASP agreed within 0.05 eV on a centre and 1 point on a share nine times in ten, but another choice of orbitals often changes a share by 10 to 60% of itself, and typically moves a centre by 0.1 eV, or by 0.3 for an early metal's d and 0.7 for a metal's p."}, "notes": ["Our DFT code projects the states on free atoms' orbitals, made orthogonal by Löwdin's method, and our own script averages over energy, so counts and shares are approximate.", "A shell's centre is the mean energy of the middle 80% of its filled states, over all its element's atoms, and its marks are the means around their 10% and 90% points. Its count includes its share of the bonds, so a formally empty shell has one too.", "Energies are from the Fermi level, and states are counted down to −12 eV, or −17 for Cr 3d. A shell may have gaps between its marks, so its centre is a mean and needn't be a level. Weight in a distant band can pull a mark far out, and the centre too.", "Densities of states are of both spins, and are converged to about 5%, except beside narrow peaks and in dips. Those at the Fermi level are averaged over about 0.1 eV, so beside a steep edge they take in its tail.", "The rest of the states lies in shells that aren't named, such as most elements' outer s, or in no orbital, as between the atoms. Most metals' empty p shells aren't projected on, so their neighbours' counts and shares take in part of that weight.", "The remaining notes are on the crystal's structure and ground state.", "r²SCAN puts the magnetic metals Cr, Fe and Co too low in energy beside many of their compounds, so one that has been made can seem unstable, most of all where that element is among its competing phases.", "r²SCAN can give a metal moments that are too large, or that the real one lacks, and can choose the wrong order."], "caution": "The crystal's structure or ground state is in some doubt; see the notes after the results.", "values": {"filled_shells": {"Cr 3d": {"electrons_per_atom": 4.9, "centre_eV": -1.95, "lower_mark_eV": -4.5, "upper_mark_eV": -0.3}, "Fe 3d": {"electrons_per_atom": 6.4, "centre_eV": -3.95, "lower_mark_eV": -5.7, "upper_mark_eV": -1.5}, "Rh 4d": {"electrons_per_atom": 8.4, "centre_eV": -3.07, "lower_mark_eV": -5.2, "upper_mark_eV": -1.2}}, "states_at_the_fermi_level_per_eV_per_atom": 0.74, "mean_states_per_eV_per_atom_in_ranges_from_the_fermi_level": {"−1.5 to 0 eV": 0.86, "−0.3 to 0 eV": 0.77, "0 to 0.3 eV": 0.61, "0 to 1.5 eV": 1.08}, "shares_at_the_fermi_level_percent": {"Cr 3d": 34, "Rh 4d": 33, "Fe 3d": 23, "the rest": 11}, "states_at_the_fermi_level_per_eV_per_atom_of_its_element": {"Cr 3d": 1.51, "Fe 3d": 0.51, "Rh 4d": 0.48}}, "structure": {"cell": {"a": 4.238, "b": 12.732, "c": 6.054}, "sites": [["Cr", "4i", 0, 0.3315, 0], ["Fe", "2a", 0, 0, 0], ["Fe", "2d", 0, 0, 0.5], ["Fe", "4j", 0, 0.3332, 0.5], ["Rh", "4l", 0, 0.5, 0.2553], ["Rh", "8n", 0, 0.1642, 0.2606]], "relaxed_in": "r²SCAN", "starting_structure": "a calculated one from the Alexandria database"}, "ground_state": {"method": "r²SCAN", "program": "our DFT code", "energy_above_hull_meV_per_atom": 45, "magnetic_order": "ferrimagnetic"}, "notes_on_the_results": {"notes": ["Within 1.5 eV of the Fermi level the density of states, per eV and atom and averaged over about 0.1 eV, is highest (1.37) at +1.35 eV. Within 1.5 eV of the Fermi level it is lowest (0.53) at +0.25 eV.", "The remaining notes are on the crystal's structure and ground state.", "The crystal's relaxation moved far from the starting structure.", "In its magnetic order, a distortion shifts atoms by up to 0.04 Å, which is averaged out in the structure that is given.", "The ground state leaves out spin–orbit coupling, which is strong on Rh, and can change or remove the moments, and with them the order and any gap."]}, "run_times": {"this_property": ["Our DFT code, r²SCAN single point with density of states (12 atoms, 486 k-points, 2,816-point k-mesh for the density of states, spin-polarised): 3.8 min on 16 vCPUs (AMD EPYC)."]}}